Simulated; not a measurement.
{"formula": "MoRh4Pt4", "space_group": "P1", "property": "relaxed structure and formation energy", "method": {"name": "r²SCAN", "program": "dft", "known_error": "On alloys and other crystals with few anions or none in our tests, it missed measured formation enthalpies by 0.05 eV per atom and volumes by 1.5% on average. Its competing phases and elements may have used any of our builds. Put on one zero, their energies agreed within 0.13 meV per atom in nine of ten, but about one magnetic run in fifty ended in another state."}, "notes": ["A learned potential took the relaxation's first steps, and DFT finished it. No distortion of lower symmetry was looked for, except any that an order of spins or orbitals brings, so the crystal may be unstable against one.", "The values with spin–orbit coupling rest on a further run, with no atom moved. All the others leave it out.", "The hull is built from a list of measured and predicted phases of these elements, in the same method. Most of those were relaxed by a learned potential and then loosely by DFT, which in a few left the potential's cell as it was.", "In our tests the cohesive energies of 22 transition metals missed by 0.4 eV per atom on average, and a compound carries its elements' errors in proportion.", "The states at the Fermi level are averaged over about 0.1 eV.", "A label such as Rh1 counts that element's sites, in the structure's order.", "The formation energy is relative to bcc Mo, fcc Rh and fcc Pt."], "values": {"formation_energy_eV_per_atom": -0.17, "energy_above_hull_meV_per_atom": 39, "cohesive_energy_eV_per_atom": 5.74, "band_gap_eV": 0.0, "states_at_fermi_level_per_eV_per_atom": 1.05, "unenhanced_sommerfeld_coefficient_mJ_per_K2_per_mol_of_atoms": 2.46, "density_g_per_cm3": 16.34, "volume_Å3_per_atom": 14.54, "magnetic_order": "none", "formation_energy_with_spin_orbit_eV_per_atom": -0.168, "band_gap_with_spin_orbit_eV": 0.0, "states_at_fermi_level_with_spin_orbit_per_eV_per_atom": 1.03, "dimensions_of_bonding": 3, "is_polar": true, "nearest_neighbours_Å": {"Mo–Rh": 2.65, "Rh–Pt": 2.67}, "neighbours": {"Mo": "5 Rh at 2.65 to 2.75 Å and 7 Pt at 2.71 to 2.78 Å [cuboctahedron]", "Rh1, Rh2 and Rh4": "5 Rh at 2.69 to 2.79 Å, 1 Mo at 2.65 to 2.72 Å and 6 Pt at 2.70 to 2.82 Å [cuboctahedron]", "Rh3": "7 Pt at 2.67 to 2.82 Å, 2 Mo at 2.67 and 2.75 Å and 3 Rh (2 at 2.70 and 1 at 2.79 Å) [cuboctahedron]", "Pt1, Pt3 and Pt4": "6 Rh at 2.67 to 2.80 Å, 4 Pt at 2.72 to 2.80 Å and 2 Mo at 2.71 to 2.78 Å [cuboctahedron]", "Pt2": "7 Rh at 2.71 to 2.82 Å, 4 Pt (2 at 2.72, 1 at 2.73 and 1 at 2.80 Å) and 1 Mo at 2.74 Å [cuboctahedron]"}, "lowest_mixture_of_other_formulas": [{"formula": "MoRh2Pt6", "space_group": "P4_2/mnm", "share_of_atoms": 0.5, "formation_energy_eV_per_atom": -0.221, "structure_is_by_analogy": true}, {"formula": "MoRh6Pt2", "space_group": "Fmm2", "share_of_atoms": 0.5, "formation_energy_eV_per_atom": -0.197, "structure_is_from": "our own calculations"}], "energy_above_that_mixture_meV_per_atom": 39}, "structure": {"cell": {"a": 4.751, "b": 4.757, "c": 6.105, "alpha": 82.68, "beta": 74.92, "gamma": 80.54}, "sites": [["Mo", "1a", 0, 0, 0], ["Rh", "1a", 0.1149, 0.2195, 0.5595], ["Rh", "1a", 0.6834, 0.3142, 0.3298], ["Rh", "1a", 0.7917, 0.5424, 0.8935], ["Rh", "1a", 0.8958, 0.7686, 0.4404], ["Pt", "1a", 0.2245, 0.4418, 0.1097], ["Pt", "1a", 0.3341, 0.6665, 0.6657], ["Pt", "1a", 0.4547, 0.8818, 0.2212], ["Pt", "1a", 0.565, 0.1018, 0.7741]], "relaxed_in": "r²SCAN", "before_relaxation": {"source": "a calculated one from the Alexandria database", "space_group": "P1", "cell": {"a": 4.794, "b": 4.801, "c": 6.159, "alpha": 82.64, "beta": 74.9, "gamma": 80.41}, "sites": [["Mo", "1a", 0, 0, 0], ["Rh", "1a", 0.1145, 0.2197, 0.5593], ["Rh", "1a", 0.6813, 0.3166, 0.3291], ["Rh", "1a", 0.7906, 0.5448, 0.8928], ["Rh", "1a", 0.8947, 0.7701, 0.4404], ["Pt", "1a", 0.2233, 0.4428, 0.1097], ["Pt", "1a", 0.3339, 0.6674, 0.6667], ["Pt", "1a", 0.4527, 0.8829, 0.2214], ["Pt", "1a", 0.5643, 0.1039, 0.7746]]}}, "notes_on_the_results": {"notes": ["Another structure of this formula, one built by analogy with a form of MoPd₄Pt₄, in space group I4/mmm, lies 30 meV per atom below the crystal. That structure has a formation energy of −0.199 eV per atom and 14.5 Å³ per atom, and is listed with 9 atoms in its primitive cell. On its own mesh of k-points, that structure's gap is zero in r²SCAN.", "No lower state came from starting with parallel or opposed spins."]}, "run_times": {"relaxation_and_ground_state": ["The learned potential PET-MAD, first guess at the structure, which DFT may not use (9 atoms): 20 s on 4 vCPUs (AMD EPYC).", "r²SCAN single point (9 atoms, 75 k-points, spin-polarised): 46 s on 4 vCPUs (Intel Xeon).", "r²SCAN single point, 21 runs (9 atoms): from 13 s (280 k-points, light settings) to 25 s (280 k-points, spin-polarised, light settings) on 16 vCPUs (AMD EPYC), summing to 6.8 min.", "r²SCAN relaxation (9 atoms, 300 k-points, 5 steps): 27 s on 16 vCPUs (AMD EPYC).", "r²SCAN single point with band energies (9 atoms, 320 k-points, bands at 874 k-points): 44 s on 16 vCPUs (AMD EPYC).", "r²SCAN single point with density of states (9 atoms, 144 k-points, 1,152-point k-mesh for the density of states): 22 s on 16 vCPUs (AMD EPYC).", "r²SCAN+SOC single point with density of states (9 atoms, 144 k-points, 1,152-point k-mesh for the density of states): 89 s on 16 vCPUs (AMD EPYC).", "Together these used 2.7 vCPU-hours."]}}